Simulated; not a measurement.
{"formula": "PbZrO3", "space_group": "Pm-3m", "property": "core-level shift in X-ray photoemission", "of": {"line": "Pb 4f", "reference": "lead, in space group 225"}, "method": {"name": "r²SCAN without spin–orbit coupling, with a core electron taken out of one atom in a supercell of 40 atoms, and the valence electrons relaxed (ΔSCF). Our own script subtracts the reference crystal's result", "program": "VASP 6.6.1, with our DFT code and pydefect 0.10.1 for a charged supercell's images", "known_error": "In our tests on 16 lines of oxides with a gap, 11 shifts were 0.4 to 1.5 eV above the measured ones, by 1.1 on average, and the others, which were Ti's and those of the narrow-gap Bi₂O₂Se, were up to 0.8 below them."}, "notes": ["The hole leaves the supercell charged. The screening part includes a correction of +0.40 eV for its periodic images, with the electrons' permittivity of 6.2 that our DFT code gives in r²SCAN.", "Counted from the valence band's top, as the known error's measurements of such crystals are too, a shift tells as much of that top as of the atom's charge. Counted from the Fermi level, as most spectra are, the line would lie higher by up to that top's real distance from the conduction band. The top is r²SCAN's, whose error differs between kinds of state, so a small shift between two crystals with unlike tops may be the functional's.", "A positive shift is a higher binding energy than the reference's. The initial-state part is from the level's depth in the ground state, and the screening part is positive where the hole is screened less well than in the reference. Satellites, vibrations and surfaces are left out.", "The level's depth is from the crystal's own cell, and the screening part from two runs of the supercell with the same settings, with the hole and without. There the hole's atom is a species of its own, and the others may have softer PAW files.", "The reference was calculated at its measured structure.", "The remaining notes are on the crystal's structure and ground state.", "The gap in r²SCAN is typically 20 to 30% too narrow, by our tests.", "With spin–orbit coupling a gap in r²SCAN is usually too narrow, so it needn't be nearer the real one than the gap without."], "caution": "The crystal's structure or ground state is in some doubt; see the notes after the results.", "structure": {"cell": {"a": 4.16}, "sites": [["Pb", "1a", 0, 0, 0], ["Zr", "1b", 0.5, 0.5, 0.5], ["O", "3c", 0, 0.5, 0.5]], "relaxed_in": "r²SCAN", "starting_structure": "a calculated one from the Materials Project"}, "values": {"binding_energy_from_the_valence_band_top_eV": 136.98, "binding_energy_shift_eV": 0.08, "initial_state_part_eV": -1.37, "screening_part_eV": 1.45, "counted_from": "the valence band's top", "reference_counted_from": "the Fermi level"}, "ground_state": {"method": "r²SCAN", "program": "our DFT code", "energy_above_hull_meV_per_atom": 92, "magnetic_order": "none"}, "notes_on_the_results": {"notes": ["The remaining notes are on the crystal's structure and ground state.", "Another structure of this formula, a measured one (COD 2003071) in space group Pbam, lies 58 meV per atom below the crystal."]}, "run_times": {"this_property": ["Our DFT code, r²SCAN DFPT permittivity and Born charges with their ground state (5 atoms, 128 k-points, further k-points of its own for the field's response): 12 s on 4 vCPUs (AMD EPYC).", "pydefect, image-charge correction: 2 s on 4 vCPUs (Intel Xeon).", "Its runs, timed or not, include those on its reference."]}}